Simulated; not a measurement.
{"formula": "Ba4ZnGa3", "space_group": "Pmm2", "property": "electric field gradients and quadrupole couplings", "method": {"name": "r²SCAN", "program": "dft", "known_error": "In our tests on 74 crystals, none a known magnet or with a U, 83 quadrupole couplings lay typically 10% from the measured ones, but small ones can be far off, and in four salts with nearly degenerate d orbitals Fe's Mössbauer splittings were mostly 1.6 to 3 times too large."}, "notes": ["The gradients are for atoms at rest. Vzz is the tensor's principal value of largest size. A coupling is the size of eQVzz/h, for the isotope's tabulated quadrupole moment Q (Stone, IAEA, INDC(NDS)-0833, 2021). A site's number counts its element's sites in the structure's order.", "The gradients are those of the magnetic state, whose order, uneven filling of the orbitals or slight distortion can give a site a gradient or an asymmetry that the structure's symmetry forbids. Where it makes a site's atoms differ, the largest is given. An NQR line leaves out the hyperfine field of that order, which would split it."], "caution": "Some of these results are doubtful; see the notes after them.", "values": {"sites": {"Ba1": {"Vzz_1e21_V_per_m2": 4.6, "asymmetry": 0.84, "isotope": "137Ba", "quadrupole_coupling_size_MHz": 26.3, "highest_NQR_line_MHz": 14.6}, "Ba2": {"Vzz_1e21_V_per_m2": -6.26, "asymmetry": 0.37, "isotope": "137Ba", "quadrupole_coupling_size_MHz": 35.7, "highest_NQR_line_MHz": 18.3}, "Ba3": {"Vzz_1e21_V_per_m2": -3.76, "asymmetry": 0.48, "isotope": "137Ba", "quadrupole_coupling_size_MHz": 21.4, "highest_NQR_line_MHz": 11.1}, "Ba4": {"Vzz_1e21_V_per_m2": 8.45, "asymmetry": 0.86, "isotope": "137Ba", "quadrupole_coupling_size_MHz": 48.2, "highest_NQR_line_MHz": 26.9}, "Zn": {"Vzz_1e21_V_per_m2": -8.11, "asymmetry": 0.19, "isotope": "67Zn", "quadrupole_coupling_size_MHz": 23.9, "highest_NQR_line_MHz": 7.13}, "Ga1": {"Vzz_1e21_V_per_m2": 5.6, "asymmetry": 0.32, "Vzz_axis": "along c", "isotope": "69Ga", "quadrupole_coupling_size_MHz": 23.1, "highest_NQR_line_MHz": 11.8}, "Ga2": {"Vzz_1e21_V_per_m2": 6.05, "asymmetry": 0.75, "Vzz_axis": "along c", "isotope": "69Ga", "quadrupole_coupling_size_MHz": 25.0, "highest_NQR_line_MHz": 13.6}, "Ga3": {"Vzz_1e21_V_per_m2": 5.18, "asymmetry": 0.31, "Vzz_axis": "along c", "isotope": "69Ga", "quadrupole_coupling_size_MHz": 21.4, "highest_NQR_line_MHz": 10.9}}}, "structure": {"cell": {"a": 4.606, "b": 5.376, "c": 11.168}, "sites": [["Ba", "1a", 0, 0, 0], ["Ba", "1b", 0, 0.5, 0.4975], ["Ba", "1c", 0.5, 0, 0.7029], ["Ba", "1d", 0.5, 0.5, 0.2025], ["Zn", "1a", 0, 0, 0.3116], ["Ga", "1b", 0, 0.5, 0.8007], ["Ga", "1c", 0.5, 0, 0.3927], ["Ga", "1d", 0.5, 0.5, 0.9002]], "relaxed_in": "r²SCAN", "starting_structure": "a calculated one from the Alexandria database"}, "ground_state": {"method": "r²SCAN", "program": "dft", "energy_above_hull_meV_per_atom": 31, "magnetic_order": "ferromagnetic", "kind_of_order_is_decided_in_this_method": false}, "notes_on_the_results": {"notes": ["By Löwdin's projections, Ga1's p orbital along the axis of Vzz holds 0.69 electrons, and the two across it 0.78 each on average; Ga2's p orbital along the axis of Vzz holds 0.86 electrons, and the two across it 0.98 each on average; Ga3's p orbital along the axis of Vzz holds 0.71 electrons, and the two across it 0.78 each on average. These counts move charge from anions to cations, so they compare only between sites with like neighbours, and to about 0.03 electron. In our tests an imbalance of under 0.2 electron followed the gradient poorly.", "At Ba1, Ba2, Ba3, Ba4 and Zn, a coarser mesh of k-points may change the gradient by up to a quarter, or by 0.04 × 10²¹ V/m² where it is small.", "Where the asymmetry is near 1, Vzz's sign and axis say little.", "The remaining notes are on the crystal's structure and ground state.", "The magnetic order is undecided, since the lowest states are too close to rank with confidence. DFT often gives a metal weak moments that the real one lacks, so this one's may not be real."]}, "run_times": {"this_property": ["r²SCAN single point with electric field gradients, 2 runs (8 atoms, spin-polarised): 83 s (640 k-points) and 2.5 min (1,430 k-points) on 16 vCPUs (AMD EPYC).", "r²SCAN single point (8 atoms, 336 k-points, spin-polarised): 67 s on 16 vCPUs (AMD EPYC).", "Together these used 79 vCPU-minutes."]}}